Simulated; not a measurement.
{"formula": "Ta6Mo5Cr", "space_group": "Immm", "property": "Bader charges", "method": {"name": "r²SCAN, with Bader's analysis of the density", "program": "our DFT code", "known_error": "In our tests on over 100 crystals, our DFT code's and VASP's mean charges of an element differed by 0.01 e in the median, and by about 0.3 e at most, in perchlorates, where our DFT code's match a calculation with all the electrons."}, "notes": ["Sites are numbered by element in the order of the structure's list, and are given only where an element's atoms differ by 0.05 e or more.", "A Bader charge is not an oxidation state: in a salt it's usually smaller, and in an alloy it also counts how the atoms share the space.", "Our own script averages the atoms' charges, and gives any maximum of the density on a bond between two like atoms of a non-metal or metalloid to those atoms.", "Electrons between the atoms, as in an electride, count as an atom's unless the density has a maximum there.", "The values leave out spin–orbit coupling.", "The remaining notes are on the crystal's structure and ground state.", "r²SCAN puts the magnetic metals Cr, Fe and Co too low in energy beside many of their compounds, so one that has been made can seem unstable, most of all where that element is among its competing phases.", "r²SCAN can give a metal moments that are too large, or that the real one lacks, and can choose the wrong order."], "structure": {"cell": {"a": 4.532, "b": 6.413, "c": 13.638}, "sites": [["Ta", "4g", 0, 0.2471, 0], ["Ta", "8l", 0, 0.2513, 0.3325], ["Mo", "2b", 0, 0.5, 0.5], ["Mo", "4i", 0, 0, 0.1674], ["Mo", "4j", 0.5, 0, 0.3374], ["Cr", "2c", 0.5, 0.5, 0]], "relaxed_in": "r²SCAN", "starting_structure": "a calculated one from the Alexandria database"}, "values": {"mean_charges_e": {"Ta": 0.53, "Mo": -0.63, "Cr": -0.04}, "charges_of_unlike_sites_e": {"Mo1": -0.68, "Mo2": -0.57, "Mo3": -0.67}, "mean_basin_volumes_Å3": {"Ta": 15.8, "Mo": 17.9, "Cr": 13.9}}, "ground_state": {"method": "r²SCAN", "program": "our DFT code", "energy_above_hull_meV_per_atom": 24, "magnetic_order": "antiferromagnetic"}, "run_times": {"this_property": ["Our DFT code, r²SCAN single point with Bader charges (24 atoms, 288 k-points, spin-polarised): 84 s on 16 vCPUs (AMD EPYC)."]}}